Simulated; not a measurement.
{"formula": "Hf3SnO8", "space_group": "P2", "property": "point defect", "of": {"defect": "interstitial H"}, "method": {"name": "DD-RSH-CAM supercell at one k-point, with the atoms held where r²SCAN left them after a search in PBEsol, and corrected for its size", "program": "VASP 6.6.1, with our DFT code for the band gap and the permittivities, and pydefect 0.10.1 for the correction", "known_error": "Hydrogen's levels were 0.13 eV from measured ones on average in eight semiconductors, though in wide gaps it came out deep where a shallow state is also seen."}, "notes": ["Charges from +1 to −1 were calculated, in a supercell of 96 atoms whose images lie 11.3 Å apart. There, at one mean-value k-point, away from Γ, VASP relaxed eleven defect structures with PBEsol, and then, with r²SCAN, the best at each charge that the defect held. A relaxation stops, often at its first step in the second functional, once it is predicted to gain under 4 meV more in the first or 8 meV in the second, and that gain is counted. One that runs out of steps may have up to 50 meV left. The size correction (after Kumagai and Oba) uses a static permittivity of 17 to 21 by axis.", "VASP then ran DD-RSH-CAM on four of the defect's structures and on the perfect cell, with the atoms held. Those are the states that were stable in r²SCAN or might become so, and the hybrid hasn't tested any other charge. The valence-band top is the perfect cell's highest level, moved by r²SCAN's step from its k-point to the true top, and the gap of 6.8 eV is DD-RSH-CAM's by our DFT code. These values leave out spin–orbit coupling, which hardly changes the ground state's gap. DD-RSH-CAM's share of exact exchange falls from 100% at short range to 23% at long range, which is the inverse of the crystal's electronic permittivity, and is half way between at 0.3 Å. Where a band edge is made of d levels whose shell isn't full, DD-RSH-CAM's gap can be far too wide: by 1 to 3 eV in the monoxides from MnO to NiO (Liu et al., 2020, J. Phys.: Condens. Matter 32, 015502). In our tests it is 0.7 eV too wide in TiO₂, whose shell is empty, and in LiCoO₂, whose cobalt has no moment, it is 6.5 eV where HSE06 gives 4.2.", "Only its likeliest places were calculated, so a lower one may have been missed. Only the nearest neighbours are listed, so longer bonds may be left out.", "The remaining notes are on the crystal's structure and ground state.", "The gap in r²SCAN is typically 20 to 30% too narrow, by our tests."], "structure": {"cell": {"a": 4.882, "b": 5.728, "c": 5.217, "beta": 90.51}, "sites": [["Hf", "1a", 0, 0, 0], ["Hf", "1b", 0, 0.6424, 0.5], ["Hf", "1c", 0.5, 0.4998, 0], ["Sn", "1d", 0.5, 0.1474, 0.5], ["O", "2e", 0.2208, 0.7115, 0.83], ["O", "2e", 0.231, 0.9239, 0.329], ["O", "2e", 0.2729, 0.4225, 0.3251], ["O", "2e", 0.2752, 0.2105, 0.8249]], "relaxed_in": "r²SCAN", "starting_structure": "a calculated one from the Materials Project"}, "values": {"host_band_gap_eV": 6.81, "stable_charges": [1, -1], "transition_levels": [{"charges": "+1/-1", "above_valence_band_eV": 5.69, "below_conduction_band_eV": 1.12}]}, "ground_state": {"method": "r²SCAN", "program": "our DFT code", "energy_above_hull_meV_per_atom": 34, "magnetic_order": "none"}, "notes_on_the_results": {"notes": ["As the Fermi level rises through the gap, the defect's charge goes from +1 to −1. (+1/−1) lies 5.69 eV above the valence-band top and 1.12 eV below the conduction-band bottom. It takes more than one electron at once (negative U), and there the charge 0 lies 0.16 eV higher.", "Counting from the valence-band top, the study from r²SCAN's energies, in HSE06's gap of 5.5 eV, has (+1/−1) at 4.63 eV. That puts (+1/−1) 0.88 eV below HSE06's conduction-band bottom.", "At a charge of +1, it has 1 O at 1.02 Å. At a charge of −1, it has 2 Hf at 1.89 to 1.96 Å and 3 O at 2.05 to 2.18 Å."]}, "run_times": {"this_property": ["Our DFT code, r²SCAN DFPT permittivity and Born charges with their ground state (12 atoms, 72 k-points, further k-points of its own for the field's response): 1.8 min on 4 vCPUs (AMD EPYC 7R43).", "Our DFT code, RPA@r²SCAN dielectric matrix at one q-point with its ground state (12 atoms, 4 k-points, 1,310 empty bands, 150 eV screening cutoff): 55 s on 16 vCPUs (Intel Xeon).", "Our DFT code, DD-RSH-CAM single point (12 atoms, 36 k-points): 53 s on 16 vCPUs (AMD EPYC).", "Our DFT code, DD-RSH-CAM's screened stand-in single point with band energies (12 atoms, 36 k-points, bands at 2 k-points): 73 s on 16 vCPUs (AMD EPYC).", "Our DFT code, r²SCAN single point (12 atoms, 72 k-points): 16 s on 4 vCPUs (Intel Xeon Platinum 8488C).", "Our DFT code, HSE06 single point with band energies (12 atoms, 36 k-points, bands at 2 k-points): 48 s on 16 vCPUs (AMD EPYC).", "Our DFT code, r²SCAN single point with band energies (12 atoms, 128 k-points, bands at 4 k-points): 18 s on 4 vCPUs (Intel Xeon 6975P-C).", "Our DFT code, r²SCAN DFPT Γ-point phonons, permittivity and Born charges with their ground state (12 atoms, 72 k-points, further k-points of its own for the field's response): 28 s on 16 vCPUs (AMD EPYC).", "pydefect, finite-size charge corrections, 22 runs: 2 to 3 s each on 4 vCPUs, summing to 46 s.", "Its runs, timed or not, include those on the perfect crystal, and the semilocal search for the defect's structures."]}}